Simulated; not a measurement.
{"formula": "CaYAl3O7", "space_group": "Cmm2", "property": "spin–orbit splittings at the band edges", "method": {"name": "r²SCAN with spin–orbit coupling", "program": "dft", "known_error": "In our tests on 11 semiconductors with no atom heavier than tellurium, r²SCAN's split-off energies were typically 5% under the measured ones (in Carrier and Wei, arXiv:cond-mat/0403409), while its gaps are usually too narrow, and its spin splittings have had only one test against measurement (Sakano et al., arXiv:1205.3005)."}, "notes": ["The bands, and so the gap, were made self-consistent with spin–orbit coupling, with no atom moved.", "Coordinates of k are in the reciprocal axes of the conventional cell.", "The remaining notes are on the crystal's structure and ground state.", "The gap in r²SCAN is typically 20 to 30% too narrow, by our tests."], "structure": {"cell": {"a": 10.866, "b": 10.878, "c": 5.042}, "sites": [["Ca", "4e", 0, 0.1599, 0], ["Y", "4d", 0.3391, 0, 0.0316], ["Al", "4c", 0.25, 0.25, 0.516], ["Al", "4d", 0.146, 0, 0.4729], ["Al", "4e", 0, 0.3562, 0.5596], ["O", "2a", 0, 0, 0.3347], ["O", "2b", 0, 0.5, 0.7177], ["O", "4d", 0.1529, 0, 0.8146], ["O", "4e", 0, 0.3688, 0.2163], ["O", "8f", 0.1248, 0.2863, 0.7169], ["O", "8f", 0.2214, 0.1225, 0.3118]], "relaxed_in": "r²SCAN", "starting_structure": "a calculated one from the Alexandria database"}, "values": {"r²SCAN_gap_without_the_coupling_eV": 4.94, "r²SCAN_gap_with_the_coupling_eV": 4.94, "valence_top_at": "zone-boundary point k = (0, 1, 0.5)", "conduction_bottom_at": "Γ", "valence_spin_splitting_meV": 0, "valence_spin_splitting_coefficient_α_eV_Å": "under 0.05", "conduction_spin_splitting_meV": 0, "conduction_spin_splitting_coefficient_α_eV_Å": "under 0.05"}, "ground_state": {"method": "r²SCAN", "program": "dft", "energy_above_hull_meV_per_atom": 34, "magnetic_order": "none"}, "notes_on_the_results": {"notes": ["Without the coupling, neither edge is a threefold level that lies clear of the other bands, so no split-off energy is given.", "Spins at the valence edge: the band's two branches lie within 1 meV of each other. Near the zone-boundary point k = (0, 1, 0.5) they have no splitting that is linear in k, or one with a coefficient under 0.05 eV Å.", "Spins at the conduction edge: the band's two branches lie within 1 meV of each other. Near Γ they have no splitting that is linear in k, or one with a coefficient under 0.05 eV Å."]}, "run_times": {"this_property": ["r²SCAN+SOC single point with band energies (24 atoms, 45 k-points, with a search for the band edges over many further k-points): 55 s on 16 vCPUs (AMD EPYC)."]}}